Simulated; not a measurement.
{"formula": "NbPd14Sb", "space_group": "P4/mmm", "property": "optical response and colour of a metal", "method": {"name": "r²SCAN", "program": "dft", "known_error": "In our tests on 21 metals, its reflectance near 633 nm missed the measured one by 4 percentage points in the median, but by 19 to 28 in copper, TiN and AuAl₂, and in an earlier test by 38 in VN."}, "notes": ["The spectrum is that of independent particles, without local fields or spin–orbit coupling. The free electrons' damping isn't calculated, but taken as 0.1 eV. The transitions between bands are smeared by 0.1 eV, and their lifetimes, which would smooth peaks and dips, are left out.", "A reflectance is a flat surface's at normal incidence, and the colour is that of its mirror reflection in daylight. They and ε are means over polarisations. The film is free-standing and has that mean ε, and the sunlight is AM1.5G. The sphere is far smaller than the wavelength, and a value for a range is a mean over photon energy.", "The lowest plasmon is taken as the first energy at which ε₁ rises through zero with an ε₂ under 2, or under 5 if that zero is sharp."], "structure": {"cell": {"a": 5.62, "c": 7.759}, "sites": [["Nb", "1a", 0, 0, 0], ["Pd", "1b", 0, 0, 0.5], ["Pd", "1d", 0.5, 0.5, 0.5], ["Pd", "2e", 0, 0.5, 0.5], ["Pd", "2f", 0, 0.5, 0], ["Pd", "8r", 0.247, 0.247, 0.2462], ["Sb", "1c", 0.5, 0.5, 0]], "relaxed_in": "r²SCAN", "starting_structure": "a calculated one from the Alexandria database"}, "values": {"unscreened_plasma_energy_of_free_electrons_eV": 3.38, "least_unscreened_plasma_energy_over_polarisations_eV": 3.01, "polarisation_of_plasmon_and_onset": "across c", "lowest_plasmon_eV": null, "interband_onset_eV": null, "reflectance_percent": {"450 nm": 63, "550 nm": 67, "633 nm": 67, "650 nm": 67}, "permittivity_at_633_nm": {"ε1": -12, "ε2": 30}, "interband_ε2": {"0.5 eV": 109, "0.75 eV": 67, "1 eV": 51, "1.25 eV": 45, "1.5 eV": 42, "2 eV": 29, "3 eV": 13, "5 eV": 5.5}, "plasmonic_quality_−ε1/ε2_at_633_nm": 0.39, "colour_CIELAB": {"L*": 85, "a*": 0, "b*": 3, "C*": 3}, "sunlight_absorbed_by_an_opaque_piece_percent": 32, "daylight_through_a_10_nm_film_percent": 17, "width_of_hyperbolic_range_eV": 0.0, "absorption_of_a_small_sphere_in_water_um2_per_um3": {"400 to 700 nm": 13, "700 to 1350 nm": 3.3}, "mean_interband_ε2_from_800_to_2500_nm": 58}, "ground_state": {"method": "r²SCAN", "program": "dft", "energy_above_hull_meV_per_atom": 51, "magnetic_order": "none"}, "notes_on_the_results": {"notes": ["The free electrons' plasma energy is 3.38 eV (3.5 across c and 3.0 along c). The plasmon is given for light polarised across c, where the crystal conducts best. That polarisation's ε₁ first rises through zero at 8.43 eV, but with an ε₂ of 2.3 that is too damped to count as a plasmon. With such a loss a zero counts only if its width is under a fifth of its energy, and this one's width is 7.66 eV. That polarisation has no plasmon up to 24 eV.", "For light polarised across c, the ε₂ of the transitions between bands is already over 1 at 0.3 eV, the lowest energy that is looked at, so no onset is given.", "At 633 nm, depending on the polarisation, it reflects 65% across c and 72% along c, a contrast of 7 points.", "The absorption of a small sphere of it in water has no strong, clear peak between 0.5 and 5 eV, but rises to 91 μm² per μm³ by 5 eV. The sphere's plasmon needs ε₁ near −3.5 and a small ε₂.", "From 0.50 eV to 1.45 eV, ε₁ is negative for one polarisation and positive for another. But to count as hyperbolic it has to be larger in size than ε₂ in both, and no such range is 0.05 eV wide. Within that stretch it comes nearest at 0.84 eV, where ε is −28 + 57i across c and 10 + 69i along c."]}, "run_times": {"this_property": ["r²SCAN single point with independent-particle optics (16 atoms, 256 k-points, 292 bands, k·p interpolation between the k-points): 5.7 min on 4 vCPUs (Intel Xeon)."]}}